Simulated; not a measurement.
{"property": "adsorption energy", "adsorbate": "MoO2Cl2", "adsorbate_name": "dichlorodioxomolybdenum", "adsorbate_formula": "Cl2MoO2", "surface": "bare Ag(111)", "series": ["Adsorption of MoO2Cl2 on the close-packed faces of bare metals, changing the metal"], "definition": "The energy of the slab with one adsorbate, less those of the relaxed clean slab and the free adsorbate, so that a negative one means binding. It has no zero-point, thermal or spin–orbit term.", "method": "Plane-wave PAW DFT, with a dipole correction and Gaussian smearing of 0.2 eV, extrapolated to none. r²SCAN+rVV10 relaxed the slabs at a cutoff of 570 eV with a shifted 2×2 mesh, and their energies are single points with a shifted 4×4 mesh. rev-vdW-DF2 and vdW-DF2 each relaxed the lowest structure and its references again, with no search of its own (so a looser form may be lower in it) and with the slab scaled to its own lattice, at 510 eV (570 for vdW-DF2). The free adsorbate is in a box, at Γ with 0.01 eV of smearing. The DFT code's cutoffs are the middle of a smooth edge, and its single points have its search for lower electronic states. The slab's runs have no spin, and that with the adsorbate was tested for a magnetic state.", "slab": "The slab was cut from the bulk crystal, with 4 atomic layers. The lowest 2 are held at the bulk's places. Its cell has 64 Ag, and one adsorbate on one side, which is 0.87 per nm².", "search": "The learned potential PET-MAD with D3 and another learned potential proposed poses from 208 starts and 48 further moves. DFT took a few steps in 10 trials, and went on to relax 4. The search was for the whole molecule, and didn't look for its reactions, whose products may lie much lower. Starts were put in contact, so a barrier may lie between the gas and a structure here.", "known_errors": "Against 16 measured energies of NH₃ and small organic molecules on Cu, Ag, Au and Pt, r²SCAN+rVV10 failed our check. It missed them by 0.22 eV on average (31% of their mean), always binding too strongly, and changes between like cases by 0.22 eV (42%). The other methods' errors in the energies were 11% in rev-vdW-DF2, 34% in vdW-DF2 and 55% in RPBE (4 cases). None of those adsorbates had Cl or Mo. Against the RPA on its own structures, on Cu, Ru, Mo and TiN, r²SCAN+rVV10 bound molecules more strongly by 0.42 eV on average (44%, in 38 cases), and atoms and radicals by 0.45 eV (12%, in 17). rev-vdW-DF2 did so by 21% and 13%. In 70 random cases, two searches that were at least as thorough as this one differed by over 0.05 eV in five (by up to 1.2 eV, or about 50%), and in a sixth only one of them found a minimum with the molecule whole. So a lower structure is missed in a few per cent or more. In 25 cases, 1.3 to 2 times the area moved the energy by 0.02 eV on average (1%), and 0.19 at most. On ten metallic faces two more held layers moved CO's and O's energies by 0.06 eV on average (2%), and by 0.13 at most.", "adsorption_energy_eV": {"r²SCAN+rVV10": -0.96, "rev-vdW-DF2": -0.52, "vdW-DF2": -0.51}, "agreement": "The 3 functionals agree on the sign. They span 0.45 eV, or 47% of r²SCAN+rVV10's value.", "log10_of_the_desorption_rate_per_s": {"about": "Only an estimate, which takes the binding energy for the barrier. Its prefactor of 1e16 per second is assumed, and could be off by two or three powers of ten. Each 0.1 eV of error in the energy is about another, and r²SCAN+rVV10 mostly binds too strongly, so the true rate is probably higher, and may lie outside the range. A reaction may come first.", "150 °C": {"r²SCAN+rVV10": 5, "range_over_the_functionals": [5, 10]}, "300 °C": {"r²SCAN+rVV10": 8, "range_over_the_functionals": [8, 12]}}, "in_r²SCAN+rVV10": {"geometry": {"about": "A bond here is a distance within 0.4 Å of the sum of two covalent radii, or 0.3 Å with H.", "binding": "Its Mo is bonded to 1 Ag of the surface; 1 of its Cl is bonded to 2 Ag of the surface; 2 of its O are each bonded to 1 Ag of the surface.", "bonds_to_the_surface": {"adsorbate Mo (which had bonds to 2 Cl and 2 O) to surface Ag": {"ang": [2.85], "bond_index_ICOBI": [0.27]}, "adsorbate Cl (which had bonds to 1 Mo) to surface Ag": {"ang": [2.71, 2.82], "bond_index_ICOBI": [0.11, 0.08]}, "adsorbate O (which had bonds to 1 Mo) to surface Ag": {"ang": [2.38, 2.43], "bond_index_ICOBI": [0.08, 0.08]}}, "height_of_its_lowest_Cl_over_the_outermost_Ag_ang": 2.27, "its_most_changed_bonds_free_and_adsorbed_ang": {"Mo–Cl": [[2.249, 2.593], [2.249, 2.277]], "Mo–O": [[1.675, 1.724], [1.675, 1.708]]}, "largest_move_in_the_slab_but_for_H_ang": {"Ag": 0.07}, "shortest_distance_to_its_periodic_images_ang": 7.71}, "parts_of_the_energy_eV": {"straining_the_slab": 0.04, "straining_the_adsorbate": 1.8, "joining_the_two_in_those_shapes": -2.8}, "rVV10's_term_within_the_whole_eV": -0.51, "bader_charges_e": {"net_on_the_adsorbate's_atoms": -0.69, "at_its_closest_bonds_before_and_after": {"adsorbate Mo (which had bonds to 2 Cl and 2 O)": [2.46, 2.14], "adsorbate O (which had bonds to 1 Mo)": [-0.75, -0.89], "adsorbate Cl (which had bonds to 1 Mo)": [-0.48, -0.59], "surface Ag": [-0.02, -0.09]}}, "dipole_of_the_free_adsorbate_debye": 1.22, "work_function_clean_and_covered_eV": [4.51, 5.3], "d_band_centre_of_the_clean_site_from_the_fermi_level_eV": {"Ag": -4.39}, "vibrations": {"about": "Harmonic and unscaled. The slab is fixed but for atoms bonded to the adsorbate (unless 6.5 or more times as heavy as their partner), so some modes are partly the slab's. The zero-point change is with all of it fixed. The adsorbed list has only modes with over 12% of their kinetic energy on the adsorbate. Modes against the surface are rough, and those under 100 cm⁻¹ aren't listed.", "free_per_cm": [1036, 1007, 458, 440, 344, 240, 207, 177, 117], "adsorbed_per_cm": [924, 871, 405, 327, 268, 222, 202, 192, 142, 127, 122, 108, 100], "change_of_zero_point_energy_on_adsorption_eV": -0.01}, "other_relaxed_structures": [{"binding": "Its Mo is bonded to 1 Ag of the surface; 2 of its O are each bonded to 1 Ag of the surface; 1 of its Cl is bonded to 1 Ag of the surface.", "closest_bonds": ["adsorbate Mo (which had bonds to 2 Cl and 2 O) to surface Ag, 2.96 Å", "adsorbate O (which had bonds to 1 Mo) to surface Ag, 2.40 Å"], "energy_from_the_same_zero_eV": -0.94}, {"binding": "1 of its O is bonded to 1 Ag of the surface; 2 of its Cl are each bonded to 1 Ag of the surface.", "closest_bonds": ["adsorbate O (which had bonds to 1 Mo) to surface Ag, 2.38 Å", "adsorbate Cl (which had bonds to 1 Mo) to surface Ag, 2.83 Å"], "energy_from_the_same_zero_eV": -0.84}], "structure": {"about": "In Å, from the slab's nearest atom, with z along the outward normal.", "cell_ang": [[11.53, 0.0, 0.0], [-5.765, 9.985, 0.0], [0.0, 0.0, 28.0]], "adsorbate": ["Mo 0.38 -2.03 2.53", "O 0.55 -0.33 2.29", "O -1.28 -2.41 2.42", "Cl 1.24 -2.28 4.62", "Cl 1.34 -4.42 2.24"], "nearest_atoms_of_the_slab": ["Ag 0.00 0.00 0.00", "Ag -1.46 -2.53 0.00", "Ag -0.02 -5.07 -0.01", "Ag 2.92 -5.04 -0.01", "Ag 1.47 -2.49 -0.06", "Ag 2.92 -0.03 -0.01", "Ag 1.45 2.47 -0.03", "Ag -2.90 -0.02 -0.03", "Ag 1.44 -7.55 -0.04", "Ag -4.33 -2.54 -0.03"]}}, "as_the_other_functionals_relaxed_it": {"rev-vdW-DF2": {"lattice_longer_by_percent": 0.8, "binding": "Its Mo is bonded to 1 Ag of the surface; 2 of its O are each bonded to 1 Ag of the surface.", "bond_from_its_Mo_to_Ag_ang": 2.98}, "vdW-DF2": {"lattice_longer_by_percent": 6.2, "binding": "Its O is near enough to the surface's Ag for a long or partial bond.", "distance_from_its_O_to_Ag_ang": 2.7}}, "orbital_levels_from_the_vacuum_eV": {"about": "An empty level within 1.2 eV of the vacuum is left out.", "r²SCAN+rVV10": {"free_adsorbate": {"highest_filled": -8.68, "lowest_empty": -4.51}}}, "runs_below": "They are those on the slab with its adsorbate, and any that ran out of memory. The references' had like inputs, and are left out with their warnings. The first steps were stopped after six on purpose, which the DFT code can call a failure.", "run_times": ["relaxations with a learned potential, and not DFT (69 atoms): 22 s on one shared H100.", "search for poses with the learned potential PET-MAD-S 1.6.0 and D3 (69 atoms): 1,016 s on 16 vCPUs (AMD EPYC).", "r²SCAN+rVV10 first steps from several poses in the DFT code, 3 runs (69 atoms): 962 to 1,357 s each on 8 vCPUs (AMD EPYC, Intel Xeon).", "r²SCAN+rVV10 relaxation, 4 runs (69 atoms): 86 to 736 s each on 8 vCPUs (AMD EPYC, Intel Xeon).", "r²SCAN+rVV10 forces at displaced structures, for vibrations, in the DFT code (69 atoms): 3,325 s on 8 vCPUs (AMD EPYC).", "r²SCAN+rVV10 single point (69 atoms): 869 s on 32 vCPUs (AMD EPYC).", "r²SCAN+rVV10 single point, 3 runs (69 atoms): 344 to 1,084 s each on 16 vCPUs (AMD EPYC, Intel Xeon).", "rev-vdW-DF2 relaxation (69 atoms): 457 s on 8 vCPUs (Intel Xeon).", "rev-vdW-DF2 single point (69 atoms): 131 s on 16 vCPUs (AMD EPYC).", "vdW-DF2 relaxation (69 atoms): 1,238 s on 8 vCPUs (Intel Xeon).", "vdW-DF2 single point (69 atoms): 250 s on 16 vCPUs (Intel Xeon)."]}